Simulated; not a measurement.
{"property": "adsorption energy beyond DFT", "adsorbate": "HF", "adsorbate_name": "hydrogen fluoride", "adsorbate_formula": "HF", "surface": "a free monolayer of h-BN", "series": ["Adsorption of the hydrides of C, N, O and F on a free monolayer of h-BN, changing the element", "Adsorption of the hydrogen halides on a free monolayer of h-BN, changing the halogen", "Adsorption of fluorinating gases on a free monolayer of h-BN, changing the gas", "Adsorption of HF on layered materials, changing the material"], "definition": "The energy of the slab with one adsorbate, less those of the relaxed clean slab and the free adsorbate, so that a negative one means binding. It has no zero-point, thermal or spin–orbit term.", "slab": "The sheet has the bulk crystal's lattice, and one atom is held so that it can't drift. Its cell has 25 B and 25 N, and one adsorbate on one side, which is 0.74 per nm².", "structures": "A value beyond DFT is from single points on r²SCAN+rVV10's lattice and structures, and not at its own minimum. The structure with the adsorbate is the lowest found in which it stays whole, from poses that learned potentials proposed. No atom of it is within bonding distance of the surface. It donates 1 hydrogen bond.", "methods": {"RPA": "Exact exchange and the RPA's correlation on PBEsol's orbitals, with PAW, cutoffs of 570 eV for the orbitals and 200 eV for the response, and the DFT code's own corrections for that cutoff and for the mesh. It takes the whole slab, without spin, in a cell 14 Å high, with the Γ point, and the free adsorbate in a box. rSE adds renormalised single excitations.", "CCSD(T)-corrected": "The slab's value in RPA+rSE, plus CCSD(T)'s less RPA+rSE's on the slab's atoms that lie round the adsorbate, which are cut alike from the clean slab. With H on their 14 cut bonds they make the cluster H14B12N12. CCSD(T) is MP2, extrapolated from triple- and quadruple-zeta sets with half of the counterpoise correction, plus its difference from MP2 in the smaller set, with frozen cores, frozen natural orbitals and a tolerance of 1 meV. The sets are correlation-consistent, with diffuse functions on F and N. The cluster's RPA is extrapolated like its MP2, and its functionals take the larger set.", "the functionals": "Plane-wave PAW DFT, with a dipole correction and Gaussian smearing of 0.01 eV, extrapolated to none. r²SCAN+rVV10 relaxed the slabs at a cutoff of 570 eV with the Γ point. rev-vdW-DF2, RPBE-D3, HSE06-D3 and ωB97M-V are self-consistent single points on those structures, at 510 eV (570 for ωB97M-V). D3 is the dftd3 library's, with zero damping for RPBE and Becke–Johnson damping for HSE06. The free adsorbate is in a box, at Γ. The DFT code's cutoffs are the middle of a smooth edge, and its single points have its search for lower electronic states. The slab's runs have no spin, and that with the adsorbate was tested for a magnetic state."}, "known_errors": {"beyond DFT": "This sort of face and adsorbate is unchecked against measurements. In tests of convergence alone, a finer mesh or a higher response cutoff moved the RPA by 0.01 eV (1%) on average. A larger cluster moved the corrected value by 0.01 eV (1%). It also keeps the difference between RPA+rSE in plane waves and in Gaussians, which was 0.02 eV (2%) on average and 0.09 eV at most.", "the functionals": "Against 9 measured energies of hydrocarbons, N₂ and CO on graphite or graphene, r²SCAN+rVV10 passed our check. It missed them by 0.01 eV on average (3% of their mean), and changes between like cases by 0.02 eV (7%). The other methods' errors in the energies were 6% in rev-vdW-DF2 and 6% in RPBE-D3. None of those adsorbates had F, so this case counts as unchecked. In 76 adsorptions of molecules on silicon and, less often, its oxide and nitride, mostly weak ones, the mean differences from our values corrected to CCSD(T) were 8% (0.05 eV) for r²SCAN+rVV10, 10% for rev-vdW-DF2, 12% for ωB97M-V, 15% for RPBE-D3 and 17% for HSE06-D3. In 70 random cases, two searches that were at least as thorough as this one differed by over 0.05 eV in five (by up to 1.2 eV, or about 50%), and in a sixth only one of them found a minimum with the molecule whole. So a lower structure is missed in a few per cent or more. In 25 cases, 1.3 to 2 times the area moved the energy by 0.02 eV on average (1%), and 0.19 at most. In 27 cases on nine crystalline faces, a slab half as thick again moved it by 0.01 eV on average (1%) and 0.08 at most, but on rutile TiO₂(110) the thickness moved it by up to 0.3 eV (12%)."}, "adsorption_energy_eV": {"CCSD(T)-corrected": -0.15, "RPA+rSE": -0.18, "RPA": -0.12, "r²SCAN+rVV10": -0.22, "rev-vdW-DF2": -0.2, "RPBE-D3": -0.21, "HSE06-D3": -0.19, "ωB97M-V": -0.19}, "agreement": "All the methods agree on the sign.", "parts_of_RPA+rSE_eV": {"without_correlation": 0.09, "RPA_correlation": -0.21, "single_excitations": -0.06}, "the_cluster": {"adsorption_energy_on_it_alone_eV": {"r²SCAN+rVV10": -0.24, "ωB97M-V": -0.2, "Hartree–Fock": 0.01, "MP2": -0.18, "RPA": -0.14, "RPA+rSE": -0.2, "CCSD(T)": -0.18}, "the_slab's_CCSD(T)_value_with_r²SCAN+rVV10_in_place_of_RPA+rSE_eV": -0.16, "whole_counterpoise_correction_of_extrapolated_MP2_eV": 0.004, "largest_T1_diagnostic": 0.014, "structure": {"about": "In Å, with z along the outward normal. The cluster's last 14 H are its caps.", "adsorbate": ["F 0.00 0.00 0.00", "H -0.01 0.00 -0.94"], "cluster": ["B -1.27 -3.62 -2.94", "B -2.52 -1.45 -2.93", "B -3.77 0.72 -2.94", "B 1.24 -3.62 -2.94", "B -0.01 -1.46 -2.92", "B -1.27 0.72 -2.92", "B -2.52 2.88 -2.94", "B 2.49 -1.45 -2.93", "B 1.24 0.72 -2.92", "B -0.01 2.88 -2.93", "B 3.74 0.72 -2.94", "B 2.49 2.88 -2.94", "N -0.01 -4.34 -2.95", "N -1.26 -2.17 -2.94", "N -2.52 0.00 -2.93", "N -3.77 2.16 -2.94", "N 1.24 -2.17 -2.94", "N -0.01 -0.01 -2.85", "N -1.27 2.16 -2.93", "N 3.74 -2.17 -2.94", "N 2.49 0.00 -2.94", "N 1.24 2.16 -2.94", "N -0.01 4.33 -2.94", "N 3.74 2.16 -2.94", "H -2.30 -4.21 -2.94", "H -3.55 -2.04 -2.94", "H -4.80 0.12 -2.94", "H 2.27 -4.21 -2.94", "H -2.52 4.07 -2.94", "H 4.77 0.12 -2.94", "H 2.49 4.07 -2.94", "H -0.01 -5.35 -2.94", "H -4.64 2.67 -2.94", "H 3.74 -3.18 -2.94", "H 4.61 -1.67 -2.94", "H -0.89 4.83 -2.94", "H 0.86 4.83 -2.94", "H 4.61 2.67 -2.94"]}}, "run_times": ["r²SCAN+rVV10 and ωB97M-V on capped clusters or the free adsorbate, in a quadruple-zeta basis, in the DFT code (40 atoms): 13 s on one H200.", "r²SCAN+rVV10 and ωB97M-V on capped clusters or the free adsorbate, in a quadruple-zeta basis, in the DFT code (2 atoms): 3 s on 16 vCPUs (AMD EPYC).", "MP2 on capped clusters or the adsorbate, in triple- and quadruple-zeta bases, in the DFT code (40 atoms): 119 s on one H200.", "MP2 on capped clusters or the adsorbate, in triple- and quadruple-zeta bases, in the DFT code (2 atoms): 3 s on 16 vCPUs (AMD EPYC).", "the RPA on PBEsol's orbitals, for capped clusters or the adsorbate, in triple- and quadruple-zeta bases, in the DFT code (40 atoms): 131 s on one H200.", "the RPA on PBEsol's orbitals, for capped clusters or the adsorbate, in triple- and quadruple-zeta bases, in the DFT code (2 atoms): 4 s on 16 vCPUs (AMD EPYC).", "CCSD(T) on capped clusters or the free adsorbate, in a triple-zeta basis, in the DFT code (40 atoms): 51 s on one H200.", "CCSD(T) on capped clusters or the free adsorbate, in a triple-zeta basis, in the DFT code (2 atoms): 2 s on 16 vCPUs (AMD EPYC).", "the RPA on PBEsol's orbitals, in the DFT code, 2 runs (50 to 52 atoms): 17 to 18 s each on one H200.", "the RPA on PBEsol's orbitals, in the DFT code (2 atoms): 12 s on one H100."]}